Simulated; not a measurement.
{"formula": "RbCr2HfO8", "space_group": "C2/m", "property": "magnetocrystalline anisotropy and orbital moments", "method": {"name": "r²SCAN with spin–orbit coupling, by second variation with a local stand-in for r²SCAN's exchange–correlation kernel in the spins' response", "program": "dft", "known_error": "On 20 ferromagnetic metals in our tests, given their measured structures and orders, it had the measured easy direction for 15 and the anisotropy constant within a factor of two for 10, but another order can reverse its sign."}, "notes": ["These values belong to the calculated collinear order, which may well not be the real one, and another order would have others.", "The finest k-mesh has 1,536 points, with 121 empty bands and a smearing of 0.1 eV.", "The remaining notes are on the crystal's structure and ground state.", "r²SCAN+U can choose the wrong magnetic order, or give one to a crystal that really has none."], "caution": "The crystal's structure or ground state is in some doubt; see the notes after the results.", "values": {"anisotropy_constant_MJ_per_m3": null}, "structure": {"cell": {"a": 9.253, "b": 5.638, "c": 8.086, "beta": 93.91}, "sites": [["Rb", "2a", 0, 0, 0], ["Cr", "4i", 0.3631, 0, 0.7154], ["Hf", "2c", 0, 0, 0.5], ["O", "4i", 0.2129, 0, 0.587], ["O", "4i", 0.3215, 0, 0.904], ["O", "8j", 0.0409, 0.2539, 0.3241]], "relaxed_in": "r²SCAN+U (U = 1 eV on Cr)", "starting_structure": "a calculated one from the Alexandria database"}, "ground_state": {"method": "r²SCAN+U", "program": "dft", "energy_above_hull_meV_per_atom": 67, "magnetic_order": "ferromagnetic", "kind_of_order_is_decided_in_this_method": false}, "notes_on_the_results": {"notes": ["None of the figures below is given as a value, since it is an oxide or a halide that comes out as a metal, which is often false and then spoils the anisotropy.", "Spin–orbit coupling is added to the collinear state by second variation. In r²SCAN the spin moments within atomic spheres are Cr 0.40 μB. This calculation leaves out the U, so its moments and gap differ from the ground state's. The net spin moment gives μ₀M = 0.06 T.", "The easiest direction comes out as [0.09 0 1]. Spins along [1 0 −0.04] cost 0.085 meV per magnetic atom more, and along b, the hardest, 0.089. The barrier between the first two is K = 0.130 MJ/m³, to within about 0.014 from the k-points and their smearing.", "Orbital moments within atomic spheres, in second variation, with the spins along [0.09 0 1] and then along [1 0 −0.04], and positive where parallel to the atom's spin: Cr −0.023 and −0.011; Hf −0.010 and −0.005 μB.", "The remaining notes are on the crystal's structure and ground state.", "The magnetic order is undecided, since the lowest states are too close to rank with confidence.", "The ground state's Fermi level lies about 0.4 eV above a gap of about 2.1 eV, with 1 electron between them for every 12 atoms.", "The crystal comes out as a metal with its U, which suits insulators: a U favours moments, and an order of charges or orbitals that would open a gap can be missed."]}, "run_times": {"this_property": ["r²SCAN single point with force-theorem magnetic anisotropy, 2 runs (12 atoms, 192 k-points, spin-polarised): 99 s and 1.7 min (1,536-point k-mesh for the non-self-consistent bands) on 16 vCPUs.", "pymatgen, Ewald sums of magnetic dipoles: 1 s on 4 vCPUs (AMD EPYC).", "Together these used 54 vCPU-minutes."]}}